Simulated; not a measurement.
{"property": "formation energy and charge levels of a defect in a 2D semiconductor or insulator", "host": "monolayer ZrSe₂ (1T)", "formula": "ZrSe2", "defect": "an adatom of Se", "symbol": "Se_ad", "series": ["Adatoms on monolayer ZrSe₂, with what is put in changing", "Monolayers with Se as an adatom, with the host changing"], "method": "Plane-wave PAW DFT in our DFT code, on a free-standing monolayer that repeats only in its plane, with no symmetry and no vibrations. r²SCAN+rVV10 made 100 rough relaxations in a cell of 36 sites at one k-point, from different sites, remade bonds, random moves and net spins, and from the lowest neutral shapes among 120 relaxations in the learned potential PET-MAD and in another. r²SCAN+rVV10 relaxed the lowest few at each charge in the main cell of 108 sites at Γ, and HSE06, which has no dispersion here, relaxed the lowest few of those, and each charge's shape at the next. r²SCAN+rVV10 also tried HSE06's lowest. rev-vdW-DF2 relaxed only r²SCAN+rVV10's lowest, or failing that HSE06's. Each of these three functionals has its own lattice, which is held. Forces were brought under 0.025 eV/Å. The charges from −2 to +2 were tried. The screened hybrid is a single point on HSE06's structure. It is r²SCAN with a share of exact exchange that follows the sheet's calculated screening, from 7% at short range to 100% at long range. Spin–orbit coupling is only in the values that name it, which are single points with any moment along the normal. Each listed charge's lowest state in the main cell was tested by our DFT code's search for lower electronic states. A charged cell is corrected to a lone defect by our own form of the dielectric-slab correction (after Komsa and others, Phys. Rev. X 4, 031044), with r²SCAN+rVV10's static polarisabilities and the far atoms' potentials.", "lab_check_and_known_error": "This kind missed its lab check for levels, sites and ionisation energies, and passed it for the type of doping. The levels were measured by tunnelling in Mo and W dichalcogenides on substrates, while these sheets are free, and are themselves uncertain by 0.1 to 0.35 eV. With spin–orbit shifts added, HSE06's one-electron levels missed 21 measured depths by 0.30 eV on average (14% of the gap, against a mark of 10%), mostly by being shallower, and ordered 87% of clearly different pairs rightly. Its charge transition levels missed 12 by 0.29 eV (15%), the screened hybrid's by 0.27 (14%), and both ordered only 55% rightly. HSE06 had the measured type of doping in 24 of 26 cases, and the site, shape or spin in 10 of 14, some of them measured on thicker crystals, and two hosts' ionisation energies missed by 3% on average. Before doubtful measurements were set aside those were 25 of 29, 10 of 15 and, for three hosts, 6%. No formation energy was checked against a measurement. In r²SCAN+rVV10, and mostly in Mo and W dichalcogenides, a cell about twice as large moved formation energies and levels by 0.02 eV on average (under 1% of the mean energy or gap), though a shallow carrier's can move by 0.2. In that functional VASP repeated 49 formation energies to 0.02 eV on average (0.7% of their mean size), and 99 levels to under 0.01 eV (0.3% of the gap). In 59 cases from across this kind, a search with three times the starts found an HSE06 state that was over 0.1 eV lower (4% of a typical gap) at 10 of 195 charges, by up to 0.85 eV, though at none in a Mo or W dichalcogenide.", "definitions": "A defect counts as named while its guests stay near their sites and no other atom leaves its own by most of a bond. Other defects of the same atoms, such as swaps, weren't searched in full. Charge transition levels are thermodynamic, between the lowest shapes and spins found at each charge, and include the weakly screened energy of charging a sheet in vacuum. Of the band gaps, only the screened hybrid's and G₀W₀'s have that energy too, so a level just beyond another method's edge (a negative depth) can be inside a free sheet's gap. The screened hybrid's depths can be a few tenths of an eV too large, as its gap is mostly wider than G₀W₀'s and lacks spin–orbit coupling. A substrate or a dielectric would narrow the gap, and make donors and acceptors shallower. A carrier spreads over the cell if its mean weight on the outer half of the atoms is over 60% of that on all. A charge that is only such a carrier isn't counted, and a method that doesn't hold a charge has no value for its levels. A defect that is positive at mid-gap acts as a donor, and one that is negative as an acceptor, while a neutral one may still be a deep trap. There two charges are given where a level lies within 0.1 eV, and a neutral defect's spread carrier counts as given up. The screening length is 2π times the in-plane polarisability. One-electron levels are Kohn–Sham eigenvalues above that method's valence band, aligned by the far atoms with no charge correction. They're among the ten bands on either side of the last filled one, less those that spread over the cell. Without spin or spin–orbit coupling each holds two electrons. HSE06's solid reservoirs have r²SCAN+rVV10's cells, which are scaled to its own minimum unless they hold layers, chains or molecules. In a limit that is rich in one of the host's elements, the monolayer sets the other's, and no further compound is considered. A method in which the monolayer is unstable against its elements has no such limits. Heights count from the bent sheet, and nearest atoms are in Å from the defect's middle, with z along the normal. Moments are Hirshfeld's. A small v is a vacancy.", "notes": ["Se_ad(-2) bends or strains the whole cell, so its energy depends on the cell's size.", "In the screened hybrid the charge +2 is stable over less than 0.15 eV, which is within the method's error."], "host_values": {"lattice_constants_Å": {"HSE06": [3.792], "r²SCAN+rVV10": [3.793], "rev-vdW-DF2": [3.777]}, "bonds_in_HSE06_Å": {"Zr–Se": [2.69]}, "band_gap_eV": {"HSE06": 1.21, "screened hybrid": 1.82, "r²SCAN+rVV10": 0.84, "rev-vdW-DF2": 0.46, "r²SCAN+rVV10 with spin–orbit coupling": 0.69, "G₀W₀ from r²SCAN, on HSE06's structure": 1.74}, "valence_band_from_the_vacuum_eV": {"HSE06": -6.18, "screened hybrid": -6.5, "r²SCAN+rVV10": -5.99, "rev-vdW-DF2": -5.76, "r²SCAN+rVV10 with spin–orbit coupling": -5.83}, "static_screening_length_in_r²SCAN+rVV10_Å": 169.1, "carriers_trapped_by_the_perfect_sheet": {"about": "In the same cells and methods, the sheet with no defect was searched for a pair of holes or of electrons that traps itself, from joined atoms and broken bonds, and in HSE06 for a single carrier, from a few distortions. A positive depth means that they are lower trapped than in the band, and a negative one that the state is metastable. No barrier to trapping was calculated, and none of this was checked against a measurement.", "states": [{"carriers": "two holes", "structure_in_HSE06": "Of the host's atoms, these have drawn together: Se–Se from 3.79 to 2.39 Å. Of the host's atoms, these have drawn apart: Se–Zr from 2.69 to 3.69 Å (×2). The sheet bends by 0.3 Å across the cell.", "transition": "(+2/0)", "above_the_valence_band_eV": {"HSE06": -0.48, "screened hybrid": -0.25, "r²SCAN+rVV10": -0.73}}]}, "formation_energy_eV_per_formula_unit": {"HSE06": -4.71, "r²SCAN+rVV10": -4.49, "rev-vdW-DF2": -3.9}}, "formation_energy_when_neutral_eV": {"caution": "Some of these results are doubtful; see the notes after them.", "from solid Se (P3_121)": {"HSE06": 0.68, "r²SCAN+rVV10": 0.77, "rev-vdW-DF2": 0.64}, "Zr-rich": {"HSE06": 3.03, "r²SCAN+rVV10": 3.01, "rev-vdW-DF2": 2.59}, "Se-rich": {"HSE06": 0.68, "r²SCAN+rVV10": 0.77, "rev-vdW-DF2": 0.64}, "notes_on_the_results": {"caution": ["The defect overlaps its images, so this value depends on the cell's size. In r²SCAN+rVV10 it moves by +0.13 eV from Γ to the zone's boundary."]}}, "energy_released_as_the_free_neutral_atom_joins_the_sheet_eV": {"HSE06": 1.69, "r²SCAN+rVV10": 1.93, "rev-vdW-DF2": 2.18}, "charge_with_the_Fermi_level_at_mid_gap": {"HSE06": "0", "screened hybrid": "0", "r²SCAN+rVV10": "0", "rev-vdW-DF2": "0"}, "charges_stable_within_the_gap": {"HSE06": [0], "screened hybrid": [2, 0, -2]}, "charge_transition_levels": [{"transition": "(+2/+1)", "caution": "Some of these results are doubtful; see the notes after them.", "from_the_vacuum_eV": {"HSE06": -6.18, "screened hybrid": -6.26, "r²SCAN+rVV10": -6.25, "r²SCAN+rVV10 with spin–orbit coupling": -6.25}, "above_the_valence_band_eV": {"HSE06": 0.0, "screened hybrid": 0.23, "r²SCAN+rVV10": -0.26, "r²SCAN+rVV10 with spin–orbit coupling": -0.42}, "below_the_conduction_band_eV": {"HSE06": 1.2, "screened hybrid": 1.59, "r²SCAN+rVV10": 1.11, "r²SCAN+rVV10 with spin–orbit coupling": 1.11}, "notes_on_the_results": {"caution": ["At the charge +1 the carrier is lower when spread over the cell in HSE06 and r²SCAN+rVV10, where a higher state that holds it is counted. In HSE06 the charge +1 is never the lowest (negative U)."]}}, {"transition": "(+1/0)", "caution": "Some of these results are doubtful; see the notes after them.", "from_the_vacuum_eV": {"HSE06": -6.49, "screened hybrid": -6.48, "r²SCAN+rVV10": -6.43, "r²SCAN+rVV10 with spin–orbit coupling": -6.42}, "above_the_valence_band_eV": {"HSE06": -0.31, "screened hybrid": 0.02, "r²SCAN+rVV10": -0.44, "r²SCAN+rVV10 with spin–orbit coupling": -0.59}, "below_the_conduction_band_eV": {"HSE06": 1.52, "screened hybrid": 1.81, "r²SCAN+rVV10": 1.28, "r²SCAN+rVV10 with spin–orbit coupling": 1.27}, "notes_on_the_results": {"caution": ["In HSE06 the perfect sheet's own level for trapped holes is deeper than this one or within 0.2 eV of it, so in this step the defect holds them little better, if at all. At the charge +1 the carrier is lower when spread over the cell in HSE06 and r²SCAN+rVV10, where a higher state that holds it is counted. In HSE06 the charge +1 is never the lowest (negative U)."]}}, {"transition": "(0/-1)", "from_the_vacuum_eV": {"HSE06": -4.89, "screened hybrid": -4.93}, "above_the_valence_band_eV": {"HSE06": 1.29, "screened hybrid": 1.57}, "below_the_conduction_band_eV": {"HSE06": -0.08, "screened hybrid": 0.25}, "notes_on_the_results": {"caution": ["In HSE06 the charge -1 is never the lowest (negative U)."]}}, {"transition": "(-1/-2)", "from_the_vacuum_eV": {"HSE06": -5.01, "screened hybrid": -5.05}, "above_the_valence_band_eV": {"HSE06": 1.17, "screened hybrid": 1.45}, "below_the_conduction_band_eV": {"HSE06": 0.04, "screened hybrid": 0.38}, "notes_on_the_results": {"caution": ["In HSE06 the charge -1 is never the lowest (negative U)."]}}, {"transition": "(+2/0)", "from_the_vacuum_eV": {"HSE06": -6.33, "screened hybrid": -6.37, "r²SCAN+rVV10": -6.34, "rev-vdW-DF2": -6.28, "r²SCAN+rVV10 with spin–orbit coupling": -6.34}, "above_the_valence_band_eV": {"HSE06": -0.15, "screened hybrid": 0.12, "r²SCAN+rVV10": -0.35, "rev-vdW-DF2": -0.52, "r²SCAN+rVV10 with spin–orbit coupling": -0.5}, "below_the_conduction_band_eV": {"HSE06": 1.36, "screened hybrid": 1.7, "r²SCAN+rVV10": 1.19, "rev-vdW-DF2": 0.98, "r²SCAN+rVV10 with spin–orbit coupling": 1.19}}, {"transition": "(0/-2)", "from_the_vacuum_eV": {"HSE06": -4.95, "screened hybrid": -4.99, "r²SCAN+rVV10": -4.98, "rev-vdW-DF2": -5.05, "r²SCAN+rVV10 with spin–orbit coupling": -4.97}, "above_the_valence_band_eV": {"HSE06": 1.23, "screened hybrid": 1.51, "r²SCAN+rVV10": 1.01, "rev-vdW-DF2": 0.71, "r²SCAN+rVV10 with spin–orbit coupling": 0.86}, "below_the_conduction_band_eV": {"HSE06": -0.02, "screened hybrid": 0.32, "r²SCAN+rVV10": -0.17, "rev-vdW-DF2": -0.25, "r²SCAN+rVV10 with spin–orbit coupling": -0.17}}], "agreement_of_the_methods": "HSE06, r²SCAN+rVV10 and rev-vdW-DF2 agree on the sign of the formation energy from the elements, and span 0.13 eV, or 17% of the largest. HSE06, screened hybrid, r²SCAN+rVV10 and rev-vdW-DF2 agree on its charge at mid-gap. From the vacuum, the 3 functionals' (+2/+1) levels span 0.08 eV, or 7% of HSE06's gap. From the vacuum, the 3 functionals' (+1/0) levels span 0.06 eV, or 5% of HSE06's gap. From the vacuum, the 2 functionals' (0/-1) levels span 0.04 eV, or 3% of HSE06's gap. From the vacuum, the 2 functionals' (-1/-2) levels span 0.04 eV, or 3% of HSE06's gap. From the vacuum, the 4 functionals' (+2/0) levels span 0.09 eV, or 7% of HSE06's gap. From the vacuum, the 4 functionals' (0/-2) levels span 0.10 eV, or 8% of HSE06's gap.", "states": [{"charge": 2, "method": "HSE06", "net_spin_μB": 0, "structure": "One Se lies 1.32 Å beyond the sheet's outer plane of atoms, bridging two atoms, with 2 Se at 2.36 Å and 1 Zr at 2.80 Å.", "Bader_charges_e": ["Se +0.04"], "one_electron_levels_in_the_gap_eV": {"HSE06": ["1.02: empty, 60% on Se, 40% on Zr"], "r²SCAN+rVV10 with spin–orbit coupling": ["0.40 (×2): empty"]}, "charge_correction_eV": 1.74, "nearest_atoms": ["Se 0.00 0.00 2.96", "Se 1.97 -0.53 1.77", "Se -1.97 -0.53 1.77", "Zr 0.00 0.97 0.34", "Se 0.00 3.25 1.65", "Se 0.00 -3.66 1.54"]}, {"charge": 1, "method": "HSE06", "net_spin_μB": 1, "structure": "One Se lies 1.32 Å beyond the sheet's outer plane of atoms, bridging two atoms, with 2 Se at 2.32 and 2.79 Å and 1 Zr at 2.66 Å. The sheet bends by 0.2 Å across the cell.", "largest_moments_μB": ["Se 0.43", "Se 0.19", "Se 0.10", "Zr 0.05"], "Bader_charges_e": ["Se -0.08"], "one_electron_levels_in_the_gap_eV": {"HSE06": ["0.63: down, empty, 77% on Se, 23% on Zr"], "r²SCAN+rVV10 with spin–orbit coupling": ["0.12: empty"]}, "charge_correction_eV": 0.45, "nearest_atoms": ["Se 0.00 0.00 3.05", "Se -1.90 -0.60 1.85", "Zr 0.31 0.77 0.52", "Se 2.44 -0.51 1.79", "Se 0.32 3.15 1.74", "Se 0.32 -3.70 1.64"], "next_states_found": [{"higher_by_eV": {"HSE06": 0.03}, "net_spin_μB": 1, "structure": "One Se lies 1.20 Å beyond the sheet's outer plane of atoms, in a hollow, with 2 Se at 2.46 and 2.48 Å and 1 Zr at 2.62 Å. The sheet bends by 0.2 Å across the cell."}]}, {"charge": 0, "method": "HSE06", "net_spin_μB": 0, "structure": "One Se lies 0.65 Å outwards and 1.19 Å sideways from a site of Se, with 1 Se at 2.35 Å and 2 Zr at 2.73 and 2.75 Å. From it, that site's other neighbours are 1 Zr at 4.17 Å. One Se lies 0.65 Å outwards and 1.18 Å sideways from a site of Se, with 1 Se at 2.35 Å and 2 Zr at 2.75 Å. The sheet bends by 0.3 Å across the cell.", "Bader_charges_e": ["Se -0.50", "Se -0.50"], "one_electron_levels_in_the_gap_eV": {"HSE06": [], "r²SCAN+rVV10 with spin–orbit coupling": []}, "nearest_atoms": ["Se 1.18 -0.06 2.50", "Se -1.18 -0.05 2.49", "Zr 0.00 -1.89 0.82", "Zr 2.08 1.25 0.28", "Zr -2.09 1.25 0.27", "Se 4.06 0.10 1.76", "Se -4.07 0.10 1.75", "Se 1.75 -1.00 -1.09", "Se -1.76 -1.00 -1.09", "Se 0.00 2.16 -1.11", "Se 2.07 -3.31 1.89", "Se -2.07 -3.31 1.89", "Se -1.97 3.48 1.78", "Se 1.97 3.48 1.78", "Zr -3.83 -2.11 0.20", "Zr 3.83 -2.11 0.20"], "next_states_found": [{"higher_by_eV": {"HSE06": 0.26}, "net_spin_μB": 0, "structure": "One Se lies 1.48 Å beyond the sheet's outer plane of atoms, bridging two atoms, with 1 Se at 2.31 Å and 1 Zr at 2.63 Å. The sheet bends by 0.3 Å across the cell."}]}, {"charge": -1, "method": "HSE06", "net_spin_μB": 1, "structure": "One Se lies 0.71 Å outwards and 1.19 Å sideways from a site of Se, with 1 Se at 2.36 Å and 2 Zr at 2.70 and 2.78 Å. From it, that site's other neighbours are 1 Zr at 4.09 Å. One Se lies 0.72 Å outwards and 1.19 Å sideways from a site of Se, with 1 Se at 2.36 Å and 2 Zr at 2.70 and 2.78 Å. The sheet bends by 0.3 Å across the cell.", "largest_moments_μB": ["Zr 0.19", "Zr 0.15", "Zr 0.15"], "Bader_charges_e": ["Se -0.52", "Se -0.52"], "one_electron_levels_in_the_gap_eV": {"HSE06": ["0.88: up, filled, 64% on Zr, 36% on Se"]}, "charge_correction_eV": 0.39, "nearest_atoms": ["Se 1.18 -0.06 2.57", "Se -1.18 -0.06 2.57", "Zr 0.00 -1.83 0.79", "Zr -2.00 1.23 0.35", "Zr 2.00 1.23 0.35", "Se -4.06 0.11 1.78", "Se 4.06 0.11 1.78", "Se -1.78 -0.97 -1.11", "Se 1.78 -0.97 -1.11", "Se 0.00 2.22 -1.13", "Se 2.06 -3.28 1.88", "Se -2.06 -3.29 1.88", "Se -1.96 3.51 1.81", "Se 1.96 3.51 1.81", "Zr 3.80 -2.08 0.20", "Zr -3.80 -2.08 0.21"], "next_states_found": [{"higher_by_eV": {"HSE06": 0.39}, "net_spin_μB": 1, "structure": "One Se lies 0.69 Å beyond the sheet's outer plane of atoms, in line with a site of Se on the sheet's far side along the normal, with 3 Zr at 2.63, 2.86 and 2.88 Å and 2 Se at 2.71 and 2.73 Å. The sheet bends by 0.5 Å across the cell."}]}, {"charge": -2, "method": "HSE06", "net_spin_μB": 0, "structure": "One Se lies 0.70 Å beyond the sheet's outer plane of atoms, in line with a site of Se on the sheet's far side along the normal, with 3 Zr at 2.71 Å. The sheet bends by 0.6 Å across the cell.", "Bader_charges_e": ["Se -0.80"], "one_electron_levels_in_the_gap_eV": {"HSE06": [], "r²SCAN+rVV10 with spin–orbit coupling": []}, "charge_correction_eV": 1.63, "nearest_atoms": ["Se 0.00 0.00 2.74", "Zr -1.78 -1.03 0.97", "Zr 1.78 -1.03 0.97", "Zr 0.00 2.06 0.97", "Se -2.43 1.40 2.07", "Se 2.43 1.40 2.07", "Se 0.00 -2.80 2.07", "Se 0.00 0.00 -0.78"]}], "lowest_neutral_shapes_of_the_search": [{"method": "r²SCAN+rVV10, roughly, in the small cell", "above_the_lowest_eV": 0.0, "net_spin_μB": 0, "structure": "One Se lies 0.62 Å outwards and 1.19 Å sideways from a site of Se, with 1 Se at 2.35 Å and 2 Zr at 2.72 and 2.78 Å. From it, that site's other neighbours are 1 Zr at 4.16 Å. One Se lies 0.62 Å outwards and 1.18 Å sideways from a site of Se, with 1 Se at 2.35 Å and 2 Zr at 2.74 and 2.76 Å."}, {"method": "r²SCAN+rVV10, roughly, in the small cell", "above_the_lowest_eV": 0.17, "net_spin_μB": 0, "structure": "One Se lies 1.47 Å beyond the sheet's outer plane of atoms, bridging two atoms, with 1 Se at 2.31 Å and 1 Zr at 2.64 Å."}, {"method": "r²SCAN+rVV10, roughly, in the small cell", "above_the_lowest_eV": 0.74, "net_spin_μB": 0, "structure": "One Se lies 2.20 Å beyond the sheet's outer plane of atoms, in line with a site of Se along the normal, with 1 Se at 2.26 Å."}, {"method": "r²SCAN+rVV10, roughly, in the small cell", "above_the_lowest_eV": 1.3, "net_spin_μB": 2, "structure": "One Se lies 2.46 Å beyond the sheet's outer plane of atoms, in line with a site of Se along the normal, with 1 Se at 2.49 Å."}], "run_times": ["r²SCAN+rVV10 single point in our DFT code (36 atoms): 15 s on 4 vCPUs (AMD EPYC).", "r²SCAN+rVV10 rough relaxations of the search, up to eight in turn, in our DFT code, 19 runs (37 atoms): 38 to 1,033 s each on 4 vCPUs (AMD EPYC, Intel Xeon).", "relaxations with a learned potential, and not DFT (37 atoms): 10 s on one shared H100.", "relaxations with the learned potential PET-MAD, and not DFT (37 atoms): 89 s on 16 vCPUs (AMD EPYC).", "r²SCAN+rVV10 single point in our DFT code, 6 runs (108 to 109 atoms): 42 to 159 s each on 16 vCPUs (AMD EPYC, Intel Xeon).", "r²SCAN+rVV10 relaxation in our DFT code, 13 runs (109 atoms): 180 to 702 s each on 16 vCPUs (AMD EPYC, AMD EPYC 9755, Intel Xeon).", "HSE06 single point in our DFT code (108 atoms): 16 s on one H200.", "HSE06 relaxation in our DFT code, 5 runs (109 atoms): 459 to 1,592 s each on 16 vCPUs (AMD EPYC, AMD EPYC 9755, Intel Xeon).", "HSE06 relaxation in our DFT code, 4 runs (109 atoms): 19 to 26 s each on one H100.", "HSE06 relaxation in our DFT code, 3 runs (109 atoms): 20 to 21 s each on one H200.", "HSE06 search for a lower electronic state in our DFT code, in which at least one calculation stopped for want of memory, 2 runs (109 atoms): 1,164 to 2,740 s each on 16 vCPUs (AMD EPYC, Intel Xeon).", "HSE06 search for a lower electronic state in our DFT code, 2 runs (109 atoms): 1,018 to 1,298 s each on 60 vCPUs (Intel Xeon).", "r²SCAN+rVV10 search for a lower electronic state in our DFT code, 4 runs (109 atoms): 273 to 407 s each on 16 vCPUs (AMD EPYC, Intel Xeon).", "screened hybrid single point in our DFT code (108 atoms): 32 s on one H200.", "screened hybrid single point with a search for a lower electronic state in our DFT code, 2 runs (109 atoms): 1,533 to 2,106 s each on 32 vCPUs (Intel Xeon).", "rev-vdW-DF2 single point in our DFT code (108 atoms): 57 s on 16 vCPUs (AMD EPYC).", "rev-vdW-DF2 relaxation with a search for a lower electronic state in our DFT code, 5 runs (109 atoms): 95 to 460 s each on 16 vCPUs (AMD EPYC).", "r²SCAN+rVV10 spin–orbit single point in our DFT code (108 atoms): 15 s on one H200.", "r²SCAN+rVV10 spin–orbit single point with a search for a lower electronic state in our DFT code, 2 runs (109 atoms): 268 to 837 s each on 32 vCPUs (AMD EPYC, Intel Xeon).", "HSE06 search for a lower electronic state in our DFT code (109 atoms): 39 s on one H200.", "HSE06 search for a lower electronic state in our DFT code (109 atoms): 1,972 s on 16 vCPUs (AMD EPYC).", "screened hybrid single point with a search for a lower electronic state in our DFT code, 2 runs (109 atoms): 47 to 110 s each on one H200.", "r²SCAN+rVV10 spin–orbit single point with a search for a lower electronic state in our DFT code, 2 runs (109 atoms): 24 to 33 s each on one H200.", "HSE06 search for a lower electronic state in our DFT code, 2 runs (109 atoms): 45 to 50 s each on one H100.", "screened hybrid single point with a search for a lower electronic state in our DFT code (109 atoms): 127 s on one H100."]}